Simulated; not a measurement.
{"formula": "Ag2MgGeS4", "space_group": "Pmn2_1", "property": "infrared spectrum", "method": {"name": "r²SCAN, from the harmonic vibrations at Γ and the Born charges", "program": "dft", "known_error": "In our tests of r²SCAN on 200 measured infrared and Raman lines of 41 crystals, half of the frequencies were within 1.6% and nine in ten within 7%, soft ones worst, but no intensity was compared with a measurement."}, "notes": ["By symmetry, the optical modes are 10A2, seen in Raman spectra alone; and 13A1 + 9B1 + 13B2, seen in both Raman and infrared spectra.", "Only a few kinds of bond are examined in naming a mode's motion, so it may also stretch others.", "The lines are at their harmonic, transverse frequencies. Stability away from Γ wasn't calculated. Intensities are areas, averaged over directions and for a mole of the formula as it's written. A relative one has the largest as 100, and is null where symmetry forbids the line. Brackets give the direction of the field that is absorbed. Only the main shares of the kinetic energy are given.", "The remaining notes are on the crystal's structure and ground state.", "r²SCAN puts Cu's and Ag's filled d levels too high, so such a compound's gap is typically 0.6 to 1.1 eV too narrow, and can close."], "caution": "Some of these results are doubtful; see the notes after them.", "values": {"infrared_active_lines": 35, "strongest_line_cm-1": 385, "its_intensity_km_per_mol": 340, "total_intensity_km_per_mol": 2138, "highest_polar_longitudinal_frequency_cm-1": 417, "lines": [{"frequency_cm-1": 32, "symmetry": "A2", "relative_intensity": null, "raman_active": true, "kinetic_energy": "Ag 88%"}, {"frequency_cm-1": 41, "symmetry": "A1 (∥ c)", "relative_intensity": 0, "raman_active": true, "kinetic_energy": "Ag 77%"}, {"frequency_cm-1": 48, "symmetry": "A2", "relative_intensity": null, "raman_active": true, "kinetic_energy": "Ag 92%"}, {"frequency_cm-1": 49, "symmetry": "B1 (∥ a)", "relative_intensity": 0, "raman_active": true, "kinetic_energy": "Ag 52%, S 22%, Ge 15%"}, {"frequency_cm-1": 51, "symmetry": "B2 (∥ b)", "relative_intensity": 0, "raman_active": true, "kinetic_energy": "Ag 86%"}, {"frequency_cm-1": 52, "symmetry": "A1 (∥ c)", "relative_intensity": 0, "raman_active": true, "kinetic_energy": "Ag 89%"}, {"frequency_cm-1": 55, "symmetry": "B1 (∥ a)", "relative_intensity": 0, "raman_active": true, "kinetic_energy": "Ag 83%"}, {"frequency_cm-1": 62, "symmetry": "A2", "relative_intensity": null, "raman_active": true, "kinetic_energy": "Ag 49%, S 26%"}, {"frequency_cm-1": 62, "symmetry": "B2 (∥ b)", "relative_intensity": 0, "raman_active": true, "kinetic_energy": "Ag 78%"}, {"frequency_cm-1": 69, "symmetry": "B1 (∥ a)", "relative_intensity": 0, "raman_active": true, "kinetic_energy": "Ag 88%"}, {"frequency_cm-1": 73, "symmetry": "A2", "relative_intensity": null, "raman_active": true, "kinetic_energy": "Ag 42%, Ge 28%, S 22%"}, {"frequency_cm-1": 98, "symmetry": "A1 (∥ c)", "relative_intensity": 0, "raman_active": true, "kinetic_energy": "Ag 35%, Ge 26%, S 24%"}, {"frequency_cm-1": 110, "symmetry": "B2 (∥ b)", "relative_intensity": 6, "raman_active": true, "kinetic_energy": "Ag 42%, S 29%, Ge 18%"}, {"frequency_cm-1": 112, "symmetry": "B2 (∥ b)", "relative_intensity": 2, "raman_active": true, "kinetic_energy": "Ge 34%, S 31%, Ag 19%"}, {"frequency_cm-1": 114, "symmetry": "A1 (∥ c)", "relative_intensity": 0, "raman_active": true, "kinetic_energy": "Ge 37%, S 35%, Mg 22%"}, {"frequency_cm-1": 158, "symmetry": "A1 (∥ c)", "relative_intensity": 0, "raman_active": true, "kinetic_energy": "S 39%, Ag 30%, Ge 17%"}, {"frequency_cm-1": 163, "symmetry": "B2 (∥ b)", "relative_intensity": 0, "raman_active": true, "kinetic_energy": "S 36%, Ge 29%, Mg 26%"}, {"frequency_cm-1": 170, "symmetry": "B1 (∥ a)", "relative_intensity": 29, "raman_active": true, "kinetic_energy": "S 71%"}, {"frequency_cm-1": 172, "symmetry": "A2", "relative_intensity": null, "raman_active": true, "kinetic_energy": "S 75%"}, {"frequency_cm-1": 178, "symmetry": "A2", "relative_intensity": null, "raman_active": true, "kinetic_energy": "S 70%"}, {"frequency_cm-1": 188, "symmetry": "A1 (∥ c)", "relative_intensity": 3, "raman_active": true, "kinetic_energy": "S 40%, Mg 33%, Ge 21%"}, {"frequency_cm-1": 194, "symmetry": "B2 (∥ b)", "relative_intensity": 1, "raman_active": true, "kinetic_energy": "S 43%, Mg 27%, Ge 18%"}, {"frequency_cm-1": 209, "symmetry": "B1 (∥ a)", "relative_intensity": 12, "raman_active": true, "kinetic_energy": "S 61%, Ge 24%"}, {"frequency_cm-1": 224, "symmetry": "B1 (∥ a)", "relative_intensity": 0, "raman_active": true, "kinetic_energy": "S 100%"}, {"frequency_cm-1": 229, "symmetry": "A1 (∥ c)", "relative_intensity": 31, "raman_active": true, "kinetic_energy": "S 86%"}, {"frequency_cm-1": 236, "symmetry": "A2", "relative_intensity": null, "raman_active": true, "kinetic_energy": "S 91%"}, {"frequency_cm-1": 241, "symmetry": "B2 (∥ b)", "relative_intensity": 4, "raman_active": true, "kinetic_energy": "S 89%"}, {"frequency_cm-1": 255, "symmetry": "A2", "relative_intensity": null, "raman_active": true, "kinetic_energy": "S 84%"}, {"frequency_cm-1": 260, "symmetry": "B1 (∥ a)", "relative_intensity": 2, "raman_active": true, "kinetic_energy": "S 89%"}, {"frequency_cm-1": 262, "symmetry": "B2 (∥ b)", "relative_intensity": 0, "raman_active": true, "kinetic_energy": "S 92%"}, {"frequency_cm-1": 264, "symmetry": "A1 (∥ c)", "relative_intensity": 28, "raman_active": true, "kinetic_energy": "S 92%"}, {"frequency_cm-1": 299, "symmetry": "B1 (∥ a)", "relative_intensity": 73, "raman_active": true, "kinetic_energy": "Mg 58%, S 41%"}, {"frequency_cm-1": 302, "symmetry": "A2", "relative_intensity": null, "raman_active": true, "kinetic_energy": "Mg 56%, S 44%"}, {"frequency_cm-1": 315, "symmetry": "B2 (∥ b)", "relative_intensity": 15, "raman_active": true, "kinetic_energy": "S 60%, Mg 38%"}, {"frequency_cm-1": 324, "symmetry": "A1 (∥ c)", "relative_intensity": 42, "raman_active": true, "kinetic_energy": "S 52%, Mg 41%"}, {"frequency_cm-1": 339, "symmetry": "A1 (∥ c)", "relative_intensity": 0, "raman_active": true, "kinetic_energy": "S 50%, Mg 45%"}, {"frequency_cm-1": 339, "symmetry": "B2 (∥ b)", "relative_intensity": 29, "raman_active": true, "kinetic_energy": "S 57%, Mg 40%"}, {"frequency_cm-1": 360, "symmetry": "A1 (∥ c)", "relative_intensity": 8, "raman_active": true, "kinetic_energy": "S 86%", "motion": "stretches Ge–S"}, {"frequency_cm-1": 361, "symmetry": "B1 (∥ a)", "relative_intensity": 94, "raman_active": true, "kinetic_energy": "S 70%, Ge 30%", "motion": "stretches Ge–S"}, {"frequency_cm-1": 370, "symmetry": "A2", "relative_intensity": null, "raman_active": true, "kinetic_energy": "S 68%, Ge 31%", "motion": "stretches Ge–S"}, {"frequency_cm-1": 372, "symmetry": "B2 (∥ b)", "relative_intensity": 2, "raman_active": true, "kinetic_energy": "S 75%, Mg 16%", "motion": "stretches Ge–S"}, {"frequency_cm-1": 375, "symmetry": "A1 (∥ c)", "relative_intensity": 18, "raman_active": true, "kinetic_energy": "S 73%, Ge 26%", "motion": "stretches Ge–S"}, {"frequency_cm-1": 385, "symmetry": "B2 (∥ b)", "relative_intensity": 91, "raman_active": true, "kinetic_energy": "S 69%, Ge 22%", "motion": "stretches Ge–S"}, {"frequency_cm-1": 385, "symmetry": "A1 (∥ c)", "relative_intensity": 100, "raman_active": true, "kinetic_energy": "S 72%, Ge 23%", "motion": "stretches Ge–S"}, {"frequency_cm-1": 391, "symmetry": "B2 (∥ b)", "relative_intensity": 35, "raman_active": true, "kinetic_energy": "S 69%, Ge 31%", "motion": "stretches Ge–S"}]}, "structure": {"cell": {"a": 7.688, "b": 7.071, "c": 6.581}, "sites": [["Ag", "4b", 0.2413, 0.174, 0], ["Mg", "2a", 0, 0.3541, 0.4787], ["Ge", "2a", 0, 0.6713, 0.9849], ["S", "2a", 0, 0.3826, 0.8527], ["S", "2a", 0, 0.6659, 0.3224], ["S", "4b", 0.2366, 0.8291, 0.8824]], "relaxed_in": "r²SCAN", "starting_structure": "a calculated one from the Alexandria database"}, "ground_state": {"method": "r²SCAN", "program": "dft", "energy_above_hull_meV_per_atom": 8, "magnetic_order": "none"}, "notes_on_the_results": {"notes": ["The second strongest line, at 361 cm⁻¹, is 94% as strong as the strongest, so a small error could make them change places.", "The Born charges, as means over directions and each element's atoms, are 1.00 for Ag, 2.07 for Mg, 2.85 for Ge and −1.73 for S. A line's dipole needn't follow from the mean Born charges, since their principal values run from −2.70 to −1.14 for S."]}, "run_times": {"this_property": ["r²SCAN DFPT Γ-point phonons, permittivity and Born charges with their ground state (16 atoms, 48 k-points, further k-points of its own for the field's response): 1.7 min on 16 vCPUs (AMD EPYC)."]}}